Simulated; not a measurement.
{"formula": "EuSnBr4", "space_group": "R-3m", "property": "magnetic ordering temperature, exchange couplings and magnons", "method": {"name": "r²SCAN+U (U = 5.4 eV on Eu) linear response, with a classical Monte Carlo", "program": "The DFT code and UppASD 6.0.2"}, "notes": ["These values belong to the calculated collinear order, which may well not be the real one, and another order would have others.", "The spins are turned slightly, with all the electrons free to relax, and the energy is mapped on E = −Σ J e·e over pairs of unit vectors, so a positive J favours parallel spins.", "The Curie–Weiss temperature is much rougher than an ordering temperature, and can have the wrong sign where couplings compete.", "A coupling's neighbours are the number of such pairs that an atom of its first site has, on average.", "The values leave out spin–orbit coupling.", "The remaining notes are on the crystal's structure and ground state.", "r²SCAN can make the volume of a compound of divalent Eu 5% too small."], "caution": "Some of these results are doubtful; see the notes after them.", "structure": {"cell": {"a": 4.389, "c": 74.57}, "sites": [["Eu", "6c", 0, 0, 0.0835], ["Sn", "3a", 0, 0, 0], ["Sn", "3b", 0, 0, 0.5], ["Br", "6c", 0, 0, 0.1883], ["Br", "6c", 0, 0, 0.2715], ["Br", "6c", 0, 0, 0.355], ["Br", "6c", 0, 0, 0.4385]], "relaxed_in": "r²SCAN+rVV10", "starting_structure": "a calculated one, made by putting other elements into a structure from the Materials Project or the Crystallography Open Database and relaxing it with the learned potential PET-OMat"}, "values": {"curie_temperature_K": 2.9, "mean_field_temperature_K": 5.9, "curie_weiss_temperature_K": 5.9, "model_keeps_the_order": true, "magnon_bandwidth_meV": 0.65, "mean_spins_with_what_they_induce_μB": {"Eu": 7.0}, "chief_couplings": [{"pair": "Eu–Eu", "distance_Å": 4.39, "neighbours": 6, "J_meV": 0.25}]}, "ground_state": {"method": "r²SCAN+rVV10", "program": "dft", "energy_above_hull_meV_per_atom": 60, "magnetic_order": "ferromagnetic", "kind_of_order_is_decided_in_this_method": false}, "notes_on_the_results": {"notes": ["Europium's couplings are weak, so they can be sensitive to the PAW data, to the U, and to the orbitals on which that acts, which here are orthogonalised pseudo-atomic ones.", "In this calculation it is an insulator.", "All of one atom's couplings add up to: Eu +1.52 meV. The model fades them out between 7 and 14 Å, and each sum is of the faded ones, though the chief couplings are given whole.", "In the model this order is stable against every small turn, so no spiral, canting or other order lies lower.", "In one direction its order has next to no stiffness, since its layers or chains are hardly coupled or since couplings cancel, and a lone layer or chain of such spins never quite orders. So the Monte Carlo's figure is only an estimate: the temperature at which the order spreads across the finite sample that was simulated, or across one of its layers. Whether and where the real crystal orders would depend on its anisotropy and on quantum fluctuations, which are left out.", "The magnons are from linear spin-wave theory without anisotropy, and some spins twist almost freely, at least in one direction, so no stiffness is given for the long waves.", "The response is on a k-mesh of 49 points, with a smearing of 0.05 eV.", "The remaining notes are on the crystal's structure and ground state.", "Another structure of this formula, one from Alexandria in space group P2/m, lies 5 meV per atom below the crystal.", "The magnetic order is undecided, since the lowest states are too close to rank with confidence.", "r²SCAN puts europium's filled 4f states too high, which often closes a gap, and then makes its magnetic order unreliable. In that functional the crystal's electrons nearly fill whole bands, so the real one may well be a semiconductor.", "r²SCAN+rVV10 can choose the wrong magnetic order in a metal."]}, "run_times": {"this_property": ["r²SCAN+U single point (12 atoms, 49 k-points, spin-polarised, light settings): 17 s on 4 vCPUs (Intel Xeon).", "r²SCAN+U single point with exchange couplings (12 atoms, 49 k-points, spin-polarised): 5.9 min on 4 vCPUs (Intel Xeon).", "UppASD, classical Heisenberg Monte Carlo temperature scan with the model's ground state and spin waves (2 spins and 49 couplings per cell, supercells of some thousands of spins): 92 s on 2 vCPUs (AMD EPYC).", "Together these used 28 vCPU-minutes."]}}